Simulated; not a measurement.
{"material": "amorphous As₃₀Ge₂₄S₂₆Se₂₀", "nominal_atomic_percent": {"As": 30.0, "Ge": 24.0, "S": 26.0, "Se": 20.0}, "how_its_cells_were_made": "A learned potential (a NEP) cooled 6 melts of about 100 atoms (starting temperature 1200 K) at 0.7 K/ps, under 0.3 GPa, and another, PET-MAD, annealed them. VASP, in r²SCAN+rVV10 without spin, then relaxed each glass's atoms and volume at 0 K. The melts were cooled under a load, which was chosen to bring six trial glasses near their measured densities. So fast a quench leaves more disorder than a real glass has, and the composition may really crystallise or unmix.", "cell": "Number 6 of 6. One cell's values scatter about the glass's.", "atoms_in_the_cell": {"As": 30, "Ge": 24, "S": 26, "Se": 20}, "structure": {"method": "A learned potential's quench, last relaxed in r²SCAN+rVV10 by our DFT code.", "cubic_cell_side_angstrom": 13.993, "positions_angstrom": {"As": [[6.28, 10.12, 2.63], [10.85, 8.27, 6.92], [10.73, 7.03, 11.27], [8.18, 3.86, 2.24], [10.28, 2.49, 2.27], [3.24, 1.29, 1.08], [13.41, 12.88, 7.11], [12.28, 0.2, 9.88], [7.61, 2.75, 4.43], [4.08, 9.72, 1.64], [8.43, 7.53, 12.01], [0.06, 0.75, 2.74], [10.75, 7.03, 4.77], [9.43, 1.03, 4.08], [5.14, 11.09, 4.65], [12.93, 7.15, 7.59], [11.35, 8.57, 13.14], [9.3, 7.83, 0.39], [13.56, 2.98, 3.93], [10.34, 4.75, 12.2], [8.64, 10.31, 5.46], [12.58, 6.82, 0.42], [11.11, 3.69, 10.13], [13.59, 1.99, 0.65], [6.09, 1.22, 3.12], [7.87, 13.5, 2.84], [11.01, 9.11, 3.49], [12.77, 2.25, 11.23], [13.02, 8.71, 9.53], [7.85, 5.11, 11.91]], "Ge": [[5.15, 5.28, 5.06], [7.17, 8.56, 4.39], [2.16, 7.18, 4.31], [6.79, 8.31, 8.0], [5.69, 13.53, 7.99], [2.82, 13.22, 5.59], [1.07, 1.76, 7.33], [0.9, 7.43, 10.47], [0.69, 3.52, 10.2], [4.26, 6.81, 9.77], [7.23, 12.3, 4.85], [12.07, 9.92, 5.56], [9.25, 2.12, 9.85], [3.29, 7.7, 13.01], [11.55, 13.16, 11.98], [4.62, 3.22, 0.2], [12.35, 11.9, 1.21], [13.02, 8.32, 2.35], [6.34, 13.83, 11.4], [7.45, 5.08, 9.41], [3.42, 1.29, 9.95], [0.18, 9.06, 6.54], [9.15, 12.48, 13.38], [3.59, 7.42, 2.36]], "S": [[1.56, 0.39, 9.07], [4.95, 9.03, 13.65], [7.2, 13.96, 6.4], [1.79, 8.9, 11.9], [4.25, 6.07, 11.86], [3.88, 12.71, 3.68], [10.2, 0.29, 9.02], [13.26, 12.41, 13.21], [5.06, 1.62, 8.5], [1.54, 1.72, 13.58], [2.29, 6.98, 8.79], [10.01, 11.56, 11.54], [2.85, 5.37, 5.37], [4.11, 13.96, 11.64], [6.83, 12.55, 9.66], [12.1, 13.56, 2.7], [10.57, 6.08, 1.21], [13.05, 1.12, 6.64], [3.53, 3.23, 2.19], [0.39, 10.23, 8.48], [2.28, 6.68, 0.71], [5.37, 8.74, 9.66], [8.42, 6.88, 8.47], [10.22, 0.45, 13.29], [2.83, 3.23, 10.83], [13.95, 6.92, 3.94]], "Se": [[6.96, 2.1, 1.0], [5.51, 7.87, 6.02], [0.71, 12.24, 5.18], [5.49, 6.12, 2.72], [10.02, 11.19, 1.25], [11.33, 12.11, 6.18], [0.79, 4.02, 7.87], [2.71, 1.59, 5.6], [0.14, 10.38, 1.87], [11.22, 3.55, 4.22], [3.88, 12.1, 7.44], [7.87, 10.38, 7.73], [5.2, 5.02, 8.6], [13.95, 4.09, 1.84], [8.47, 6.59, 4.17], [7.45, 1.96, 11.49], [2.35, 9.14, 5.62], [6.78, 12.52, 13.37], [8.29, 3.32, 8.04], [0.17, 5.43, 11.58]]}}, "density": {"method": "The volume that VASP's r²SCAN+rVV10 gave after the learned potential's quench.", "known_error": "It was about 4% under the measured density in 32 chalcogenide glasses and films.", "g_per_cm3": 3.88}, "thermal_conductivity": {"method": "Calculated by the harmonic theory of Allen and Feldman, in r²SCAN+rVV10 without spin, by our plane-wave PAW DFT code. That relaxed the cell's atoms again at its volume, to 0.003 eV/Å, and found its force constants by perturbation theory, at 300 eV and Γ. They were interpolated to 4×4×4 wavevectors, with the long-ranged forces of the Born charges. A mode's diffusivity sums its couplings to the others by the heat flux, and we gave that sum's delta function a Gaussian's standard deviation of 0.51 meV, which is four spacings of the lower half of the modes. The modes have Bose–Einstein statistics, and the structure is frozen at every temperature. Anharmonicity, the long free paths of sound waves, any electrons' heat and a film's interfaces are left out.", "known_error": "It usually reads low, and it failed its check on changes. For about 35 chalcogenide glasses and films at room temperature, it gave a median of about 0.75 of the measured value, and 0.6 to 1.15 for eight in ten. Most bulk selenides read about 0.7, as did Ge₂Sb₂Te₅, the best-measured film, while one laboratory's films and two Te-rich glasses mostly read high. It followed the changes among bulk Ge–Ga–Se glasses, but among like tellurides it did worse than assuming none. Other temperatures are unchecked, and many such glasses soften or crystallise below 600 K.", "at_300_k_w_per_m_k": 0.161, "along_x_y_and_z_at_300_k_w_per_m_k": [0.187, 0.134, 0.163], "by_temperature_w_per_m_k": {"100 K": 0.141, "150 K": 0.152, "200 K": 0.157, "250 K": 0.16, "300 K": 0.161, "400 K": 0.163, "500 K": 0.164, "600 K": 0.164}}, "dielectric_response": {"method": "Perturbation theory in r²SCAN+rVV10 by our DFT code, on one shifted k-point, with the ions' part from the harmonic modes at Γ. One soft mode can dominate that part in a cell.", "known_error": "These weren't checked against measurements, and defect levels in a quenched cell's gap can inflate them. In 99 chalcogenide cells the electronic constant was a median 6% above that of a method in VASP, and the static one 9%.", "electronic_dielectric_constant": 7.23, "static_dielectric_constant": 9.65, "mean_born_charges_e": {"As": 0.35, "Ge": 2.37, "S": -1.57, "Se": -1.32}}, "run_times": ["r²SCAN+rVV10 relaxation, perturbation theory with a field and Allen–Feldman sums in our DFT code (100 atoms): 699 s on 16 vCPUs (AMD EPYC)."]}